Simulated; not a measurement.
{"formula": "C22H16Ag4N14O12", "space_group": "P-1", "property": "effective masses", "method": {"name": "r²SCAN+rVV10 without spin–orbit coupling or phonons, as the bare bands' conductivity masses, averaged over each edge's carriers at 300 K", "program": "The DFT code and BoltzTraP2 26.3.1"}, "notes": ["A carrier's mass is the harmonic mean over directions.", "The distance to the next band is the least at one k-point, among the states within 0.1 eV of the edge.", "A density-of-states mass gives the effective density of states at 300 K, and can lie under the conductivity mass where a band isn't parabolic.", "Values are capped at 50 mₑ. A heavier mass is only rough, and the interpolation's noise can make it far too light.", "Coordinates of k are in the reciprocal axes of the conventional cell.", "The remaining notes are on the crystal's structure and ground state.", "r²SCAN+rVV10 puts Cu's and Ag's filled d levels too high, so such a compound's gap is typically 0.6 to 1.1 eV too narrow, and can close."], "caution": "Some of these results are doubtful; see the notes after them.", "values": {"electron_mass_mₑ": 5.0, "electron_masses_by_direction_mₑ": {"along a": 1.7, "at 19° from b": "over 50", "at 6° from the normal to the ab plane": "over 50"}, "electron_density_of_states_mass_mₑ": 7.9, "effective_density_of_conduction_states_at_300_K_per_cm3": 5.5e+20, "conduction_bottom_at": "zone-boundary point k = (0.5, 0.5, 0)", "distance_to_the_next_conduction_band_eV": 0.65, "hole_mass_mₑ": 29, "hole_masses_by_direction_mₑ": {"at 29° from [1−1−1]": 22, "at 23° from [101]": 26, "at 9° from [01−1]": "over 50"}, "hole_density_of_states_mass_mₑ": 9.4, "effective_density_of_valence_states_at_300_K_per_cm3": 7.2e+20, "valence_top_at": "zone-boundary point k = (0.5, 0.5, 0)", "distance_to_the_next_valence_band_eV": 0.1}, "structure": {"cell": {"a": 6.54, "b": 10.419, "c": 11.444, "alpha": 64.71, "beta": 88.67, "gamma": 72.2}, "sites": [["Ag", "2i", 0.1327, 0.2982, 0.4444], ["Ag", "2i", 0.2535, 0.4675, 0.5594], ["C", "2i", 0.1751, 0.8901, 0.411], ["C", "2i", 0.2226, 0.7995, 0.6336], ["C", "2i", 0.2304, 0.4314, 0.1703], ["C", "2i", 0.2451, 0.174, 0.7648], ["C", "2i", 0.2475, 0.0845, 0.9985], ["C", "2i", 0.254, 0.3359, 0.8575], ["C", "2i", 0.2588, 0.5836, 0.2677], ["C", "2i", 0.2664, 0.6748, 0.0354], ["C", "2i", 0.32, 0.9669, 0.3962], ["C", "2i", 0.3688, 0.8732, 0.6268], ["C", "2i", 0.4222, 0.9596, 0.5058], ["O", "2i", 0.2036, 0.3171, 0.1755], ["O", "2i", 0.239, 0.1445, 0.6718], ["O", "2i", 0.2493, 0.9848, 0.1072], ["O", "2i", 0.26, 0.4569, 0.8489], ["O", "2i", 0.2736, 0.6121, 0.3626], ["O", "2i", 0.2796, 0.7718, 0.9291], ["N", "2i", 0.1263, 0.8069, 0.5276], ["N", "2i", 0.2379, 0.4554, 0.2781], ["N", "2i", 0.2445, 0.0652, 0.888], ["N", "2i", 0.2493, 0.2231, 0.9785], ["N", "2i", 0.2514, 0.3082, 0.7522], ["N", "2i", 0.2544, 0.5397, 0.0525], ["N", "2i", 0.2601, 0.6944, 0.1466], ["H", "2i", 0.0933, 0.8962, 0.3271], ["H", "2i", 0.1786, 0.733, 0.7265], ["H", "2i", 0.2472, 0.9617, 0.8976], ["H", "2i", 0.2424, 0.2491, 0.0565], ["H", "2i", 0.2521, 0.5181, 0.9726], ["H", "2i", 0.2669, 0.7952, 0.1392], ["H", "2i", 0.3489, 0.032, 0.2987], ["H", "2i", 0.4375, 0.8625, 0.7165]], "relaxed_in": "r²SCAN+rVV10", "starting_structure": "a measured one from the Crystallography Open Database"}, "ground_state": {"method": "r²SCAN+rVV10", "program": "dft", "energy_above_hull_meV_per_atom": 107, "magnetic_order": "none"}, "notes_on_the_results": {"notes": ["Electrons, whose edge lies at the zone-boundary point k = (0.5, 0.5, 0): 1.69 mₑ along a, 380 at 19° from b and 1200 at 6° from the normal to the ab plane, with a harmonic mean of 5.05. Their density-of-states mass, with all bands and valleys, is 7.85 mₑ. At the edge's own wavevector, the next band lies 0.73 eV higher. Among the states within 0.1 eV of the edge, that vertical distance falls to about 0.65 eV.", "Holes, whose edge lies at the zone-boundary point k = (0.5, 0.5, 0): 21.5 mₑ at 29° from [1−1−1], 25.6 at 23° from [101] and 59 at 9° from [01−1], with a harmonic mean of 29.3. Their density-of-states mass, with all bands and valleys, is 9.40 mₑ. At the edge's own wavevector, the next band lies 0.18 eV lower. Among the states within 0.1 eV of the edge, that vertical distance falls to about 0.10 eV.", "The remaining notes are on the crystal's structure and ground state.", "Its volume ends 6% smaller than in the measured structure from which it began. The calculation leaves out thermal and zero-point expansion."], "on_the_method": {"known_error": "We have no test on bands as narrow as its electrons' and holes', whose masses depend strongly on the functional, and whose real carriers often hop as small polarons."}}, "run_times": {"this_property": ["r²SCAN+rVV10 single point with band energies, 5 runs (68 atoms, 18 k-points): from 11 s (bands at 1 k-point) to 78 s (bands at 320 k-points) on 16 vCPUs (AMD EPYC), summing to 4.4 min.", "BoltzTraP2, band interpolation and Boltzmann transport (68 atoms, 5 bands, 201 irreducible k-points): 3 s on 4 vCPUs (Intel Xeon).", "Together these used 70 vCPU-minutes."]}}